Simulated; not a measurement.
{"formula": "BaAuInSn2", "space_group": "Imm2", "property": "relaxed structure and formation energy", "method": {"name": "r²SCAN", "program": "dft", "known_error": "On alloys and other crystals with few anions or none in our tests, it missed measured formation enthalpies by 0.05 eV per atom and volumes by 1.5% on average. Its competing phases and elements may have used any of our builds. Put on one zero, their energies agreed within 0.13 meV per atom in nine of ten, but about one magnetic run in fifty ended in another state."}, "notes": ["A learned potential took the relaxation's first steps, and DFT finished it. No distortion of lower symmetry was looked for, except any that an order of spins or orbitals brings, so the crystal may be unstable against one.", "The values with spin–orbit coupling rest on a further run, with no atom moved. All the others leave it out.", "The hull is built from a list of measured and predicted phases of these elements, in the same method. Most of those were relaxed by a learned potential and then loosely by DFT, which in a few left the potential's cell as it was.", "In our tests the cohesive energies of 22 transition metals missed by 0.4 eV per atom on average, and a compound carries its elements' errors in proportion.", "The states at the Fermi level are averaged over about 0.1 eV.", "A label such as Sn1 counts that element's sites, in the structure's order.", "The formation energy is relative to bcc Ba, fcc Au, tetragonal In and grey Sn.", "Our list of phases has no other structure of this formula, so none was compared.", "r²SCAN puts grey tin, the reference for Sn, about 0.1 eV per atom too far below white tin, the metal (against the real difference in Mehl et al., arXiv:2010.07168). So a metal's formation energy can be about 0.1 eV too high for each Sn atom, as our fit to measured intermetallics also finds, with a wide scatter. That changes its energy above the hull only where elemental Sn is a competing phase."], "values": {"formation_energy_eV_per_atom": -0.593, "energy_above_hull_meV_per_atom": 1, "cohesive_energy_eV_per_atom": 3.47, "band_gap_eV": 0.0, "states_at_fermi_level_per_eV_per_atom": 0.32, "unenhanced_sommerfeld_coefficient_mJ_per_K2_per_mol_of_atoms": 0.76, "density_g_per_cm3": 8.04, "volume_Å3_per_atom": 28.37, "magnetic_order": "none", "formation_energy_with_spin_orbit_eV_per_atom": -0.602, "band_gap_with_spin_orbit_eV": 0.0, "states_at_fermi_level_with_spin_orbit_per_eV_per_atom": 0.31, "dimensions_of_bonding": 3, "is_polar": true, "nearest_neighbours_Å": {"Au–Sn": 2.72, "Au–In": 2.81, "Ba–Sn": 3.7}, "neighbours": {"Ba": "8 Sn (4 at 3.70, 2 at 3.77 and 2 at 3.82 Å), 4 In (2 at 3.72 and 2 at 3.87 Å) and 4 Au at 3.85 Å [1 more Sn at 4.59 Å]", "Au": "3 Sn (1 at 2.72 and 2 at 2.78 Å), 2 In at 2.81 Å and 4 Ba at 3.85 Å", "In": "2 Au at 2.81 Å, 6 Sn (2 at 3.03 and 4 at 3.52 Å) and 4 Ba (2 at 3.72 and 2 at 3.87 Å) [distorted cuboctahedron]", "Sn1": "1 Au at 2.72 Å, 2 In at 3.03 Å, 2 Sn at 3.04 Å and 4 Ba at 3.70 Å", "Sn2": "2 Au at 2.78 Å, 2 Sn at 3.04 Å, 4 In at 3.52 Å and 4 Ba (2 at 3.77 and 2 at 3.82 Å) [distorted cuboctahedron]"}, "lowest_mixture_of_other_formulas": [{"formula": "BaAuSn3", "space_group": "I4mm", "share_of_atoms": 0.5, "formation_energy_eV_per_atom": -0.558, "structure_is_from": "the Materials Project"}, {"formula": "BaAuIn2Sn", "space_group": "I4mm", "share_of_atoms": 0.5, "formation_energy_eV_per_atom": -0.629, "structure_is_from": "OQMD"}], "energy_above_that_mixture_meV_per_atom": 1}, "structure": {"cell": {"a": 4.902, "b": 5.038, "c": 11.487}, "sites": [["Ba", "2a", 0, 0, 0], ["Au", "2a", 0, 0, 0.3638], ["In", "2b", 0, 0.5, 0.2561], ["Sn", "2a", 0, 0, 0.6006], ["Sn", "2b", 0, 0.5, 0.7495]], "relaxed_in": "r²SCAN", "before_relaxation": {"source": "a calculated one from the Alexandria database", "space_group": "Imm2", "cell": {"a": 4.976, "b": 5.005, "c": 11.719}, "sites": [["Ba", "2a", 0, 0, 0], ["Au", "2a", 0, 0, 0.3681], ["In", "2b", 0, 0.5, 0.2545], ["Sn", "2a", 0, 0, 0.6027], ["Sn", "2b", 0, 0.5, 0.7527]]}}, "notes_on_the_results": {"notes": ["The relaxed crystal is itself among the listed phases, one from Alexandria.", "No moments survive from a start with parallel spins."]}, "run_times": {"relaxation_and_ground_state": ["The learned potential PET-MAD, first guess at the structure, which DFT may not use (5 atoms): 14 s on 4 vCPUs (AMD EPYC).", "r²SCAN single point, 4 runs (5 atoms): from 9 s (240 k-points, light settings) to 18 s (600 k-points) on 4 vCPUs (AMD EPYC), summing to 53 s.", "r²SCAN relaxation (5 atoms, 256 k-points, 5 steps): 24 s on 4 vCPUs (AMD EPYC).", "r²SCAN single point with band energies (5 atoms, 320 k-points, bands at 258 k-points): 49 s on 4 vCPUs (AMD EPYC).", "r²SCAN single point with density of states (5 atoms, 128 k-points, 1,024-point k-mesh for the density of states): 25 s on 4 vCPUs (AMD EPYC).", "r²SCAN+SOC single point with density of states (5 atoms, 128 k-points, 1,024-point k-mesh for the density of states): 25 s on 16 vCPUs (AMD EPYC).", "Together these used 18 vCPU-minutes."]}}